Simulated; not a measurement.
{"formula": "BaZrO3", "space_group": "Pm-3m", "property": "a calculation that gave no result", "of": "relaxed structure and ground state", "method": {"name": "AM05", "program": "VASP 6.6.1", "in_general": "The crystal is relaxed with density functional theory in VASP, a plane-wave PAW code, using AM05, a GGA functional, with spin. DFT starts from a learned potential's guess (PET-MAD or PET-OMat) where that lies near the starting structure, and from the starting structure too where the guess goes far. A few collinear magnetic orders are tried wherever a moment survives, and the relaxation keeps the starting symmetry unless such an order lowers it. All this is at 0 K, for perfectly ordered crystals, without zero-point energy, spin–orbit coupling, a Hubbard U or long-range dispersion forces. VASP gives the energies, forces and stresses, and our own optimiser moves the atoms and the cell, with the stress corrected for the finite cutoff."}, "notes": ["Its times may leave out other runs that it had begun."], "structure": {"relaxed_in": null, "starting_structure": "a measured one from the Crystallography Open Database", "before_relaxation": {"space_group": "Pm-3m", "cell": {"a": 4.191}, "sites": [["Ba", "1a", 0, 0, 0], ["Zr", "1b", 0.5, 0.5, 0.5], ["O", "3c", 0, 0.5, 0.5]]}}, "notes_on_the_results": {"notes": ["The electrons did not reach self-consistency."]}, "run_times": {"this_calculation": ["VASP, AM05 single point, with its SCF unconverged, 2 runs (5 atoms, 54 k-points, spin-polarised, light settings): 3.4 to 5.0 min each on 16 vCPUs (AMD EPYC).", "VASP, check of an input that wasn't run, unfinished: 2 s on 16 vCPUs (AMD EPYC).", "Together these used 2.2 vCPU-hours."]}}